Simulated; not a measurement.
{"formula": "Li2Mg2(SO4)3", "space_group": "Pbcn", "property": "band gap", "method": {"name": "HSE06, without phonons or spin–orbit coupling, but for the values that name the coupling", "program": "dft"}, "values": {"band_gap_eV": 7.77, "gap_type": "direct", "valence_top_at": "Γ", "conduction_bottom_at": "Γ", "least_direct_gap_eV": 7.77, "band_gap_with_spin_orbit_eV": 7.77}, "structure": {"cell": {"a": 12.143, "b": 8.56, "c": 8.707}, "sites": [["Li", "8d", 0.1808, 0.2146, 0.2233], ["Mg", "8d", 0.1106, 0.2542, 0.5417], ["S", "4c", 0, 0.4528, 0.25], ["S", "8d", 0.1484, 0.1049, 0.8953], ["O", "8d", 0.0353, 0.1483, 0.9305], ["O", "8d", 0.0629, 0.4535, 0.6412], ["O", "8d", 0.0786, 0.3491, 0.332], ["O", "8d", 0.16, 0.0672, 0.3925], ["O", "8d", 0.1819, 0.1671, 0.7432], ["O", "8d", 0.2226, 0.1697, 0.015]], "relaxed_in": "r²SCAN", "starting_structure": "a measured one from the Crystallography Open Database"}, "ground_state": {"method": "r²SCAN", "program": "dft", "energy_above_hull_meV_per_atom": 0, "band_gap_eV": 6.53, "magnetic_order": "none"}, "notes_on_the_results": {"notes": ["Spin–orbit coupling doesn't change the gap in r²SCAN on this structure, and so is taken not to change HSE06's."], "on_the_method": {"known_error": "In our tests on 19 crystals other than halides to which it gave over 6 eV, HSE06 missed the measured gap, mostly an edge of absorption, by 0.65 eV on average, and was usually too narrow."}}, "run_times": {"this_property": ["HSE06 single point with band energies (76 atoms, 8 k-points, bands at 4 k-points): 45 s on 32 vCPUs (AMD EPYC).", "r²SCAN+SOC single point with band energies (76 atoms, 18 k-points, with a search for the band edges over many further k-points): 77 s on 16 vCPUs (AMD EPYC).", "Together these used 45 vCPU-minutes.", "Of these, the runs added for a study of the band edges with spin–orbit coupling (methods run: r²SCAN+SOC) used 21 vCPU-minutes.", "A calculation may also rest on runs that weren't added for it."]}}